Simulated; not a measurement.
{"formula": "Na2Cd(PO4)F", "space_group": "Pnma", "property": "dielectric response", "method": {"name": "r²SCAN perturbation theory, at 0 K", "program": "dft", "known_error": "In our tests against measurements, in r²SCAN, electronic permittivities of main-group and closed-shell compounds were typically 4% too high (65 crystals), and static ones under 20 were 4% off (85, mostly measured at room temperature)."}, "notes": ["The indices and the reflectance, at normal incidence, hold well below the gap and above the vibrations, and the polarisability is by Clausius and Mossotti's relation. A single permittivity is a mean over directions, and the single index and the reflectance follow from the mean electronic permittivity. The principal indices are listed lowest first, and the birefringence is their spread.", "Tensors have x along a and y in the plane of a and b, and a Born tensor is that of the atom at its site's listed position, with a row for each direction of the field. An element's sites are numbered in the structure's order.", "The listed frequencies are harmonic, at Γ and transverse, with each degenerate set given once. Stability away from Γ wasn't calculated.", "The remaining notes are on the crystal's structure and ground state.", "The gap in r²SCAN is typically 20 to 30% too narrow, by our tests."], "structure": {"cell": {"a": 5.359, "b": 6.852, "c": 12.262}, "sites": [["Na", "8d", 0.2398, 0.009, 0.1744], ["Cd", "4c", 0.2716, 0.25, 0.4085], ["P", "4c", 0.2862, 0.25, 0.9228], ["O", "4c", 0.0769, 0.25, 0.5702], ["O", "4c", 0.1795, 0.25, 0.0394], ["O", "8d", 0.1986, 0.0682, 0.8593], ["F", "4c", 0.0042, 0.25, 0.265]], "relaxed_in": "r²SCAN", "starting_structure": "a calculated one from the Materials Cloud three-dimensional crystals database, as copied in the data set Massive Atomic Diversity"}, "values": {"static_permittivity": 6.62, "electronic_permittivity": 2.58, "ionic_permittivity": 4.04, "refractive_index": 1.61, "principal_refractive_indices": [1.581, 1.607, 1.629], "birefringence": 0.048, "reflectance_below_the_gap": 0.054, "electronic_polarisability_Å3_per_formula_unit": 9.26, "static_permittivity_tensor": [[7.66, 0, 0], [0, 6.44, 0], [0, 0, 5.76]], "electronic_permittivity_tensor": [[2.58, 0, 0], [0, 2.65, 0], [0, 0, 2.5]], "born_charges_e": [{"site": "Na", "mean": 1.09, "tensor": [[1.08, -0.03, -0.02], [-0.01, 1.04, 0], [0.01, 0.02, 1.15]]}, {"site": "Cd", "mean": 2.38, "tensor": [[2.37, 0, -0.11], [0, 2.51, 0], [0.09, 0, 2.27]]}, {"site": "P", "mean": 3.24, "tensor": [[3.29, 0, -0.45], [0, 3.53, 0], [0.36, 0, 2.9]]}, {"site": "O1", "mean": -1.65, "tensor": [[-2.46, 0, 0.2], [0, -1.15, 0], [0.37, 0, -1.35]]}, {"site": "O2", "mean": -1.61, "tensor": [[-1.75, 0, 0.69], [0, -1.18, 0], [0.43, 0, -1.89]]}, {"site": "O3", "mean": -1.67, "tensor": [[-1.25, -0.24, -0.1], [-0.3, -2.4, -0.41], [-0.2, -0.41, -1.37]]}, {"site": "F", "mean": -1.2, "tensor": [[-1.13, 0, -0.33], [0, -0.99, 0], [-0.31, 0, -1.49]]}], "infrared_active_frequencies_cm-1": [73, 110, 121, 148, 153, 153, 165, 168, 178, 202, 206, 210, 222, 226, 230, 239, 248, 249, 254, 270, 272, 282, 287, 301, 378, 400, 463, 465, 542, 556, 560, 588, 609, 932, 932, 991, 993, 1036, 1071, 1124], "permittivity_that_each_adds": [0.01, 0.0, 0.15, 0.12, 0.01, 0.02, 0.97, 0.01, 0.01, 0.13, 0.18, 0.01, 0.02, 0.05, 0.17, 0.35, 0.47, 0.09, 0.0, 0.39, 0.0, 0.02, 0.29, 0.03, 0.03, 0.01, 0.01, 0.0, 0.05, 0.05, 0.0, 0.05, 0.0, 0.0, 0.02, 0.11, 0.0, 0.14, 0.08, 0.0], "other_optical_frequencies_cm-1": [53, 70, 70, 77, 97, 101, 106, 109, 115, 124, 135, 145, 149, 157, 162, 163, 164, 168, 172, 178, 190, 197, 202, 212, 212, 214, 214, 219, 225, 233, 235, 245, 246, 249, 253, 268, 271, 276, 276, 276, 277, 287, 339, 390, 399, 407, 408, 455, 463, 543, 561, 562, 562, 568, 599, 603, 928, 929, 991, 993, 1022, 1025, 1031, 1032, 1040], "highest_polar_longitudinal_frequency_cm-1": 1126}, "ground_state": {"method": "r²SCAN", "program": "dft", "energy_above_hull_meV_per_atom": 0, "magnetic_order": "none"}, "notes_on_the_results": {"notes": ["Of the 4.04 that the ions add to the mean permittivity, 0.97 comes from the vibration at 165 cm⁻¹ (kinetic energy 50% O, 16% P, 14% Na and 13% Cd), 0.47 from that at 248 cm⁻¹ (58% Na, 28% O and 12% P) and 0.39 from that at 270 cm⁻¹ (46% F, 32% O and 15% Na). The lowest vibration that adds 0.1 or more is at 121 cm⁻¹ (39% Cd, 31% O and 26% Na), and adds 0.15. The polar vibrations' mean frequency, weighted by what each adds and taken over inverse squares, is 210 cm⁻¹.", "The lowest optical vibration's kinetic energy is 52% Cd, 32% O and 16% Na, and the highest one's 58% O and 42% P.", "The structure's symmetry forbids piezoelectricity."]}, "run_times": {"this_property": ["r²SCAN DFPT Γ-point phonons, permittivity and Born charges with their ground state (36 atoms, 24 k-points, further k-points of its own for the field's response): 83 s on 16 vCPUs (AMD EPYC)."]}}